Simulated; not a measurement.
{"property": "capture of carriers at a defect's level", "host": "monoclinic HfO₂", "formula": "HfO2", "space_group": "P2_1/c", "defect": "Al on a site of Hf next to Sr on a site of Hf", "symbol": "Al_Hf–Sr_Hf", "level": "(0/-1)", "series": ["Capture at the levels of Al_Hf–Sr_Hf in monoclinic HfO₂", "Capture at the (0/-1) level of Al_Hf in monoclinic HfO₂, alone and with a neighbouring defect", "Capture at the (0/-1) level of Sr_Hf in monoclinic HfO₂, alone and with a neighbouring defect"], "method": "Every value is calculated by DFT, and not measured, in our plane-wave PAW DFT code. Each is under its method's name: the screened hybrid HSE06; DD-r²SCAN, which is r²SCAN with a share of 1/ε∞ = 0.22 of unscreened exact exchange; the middle-range hybrid HISS; or plain r²SCAN, whose gap is too narrow. The cell has 144 sites, on r²SCAN's lattice, with one mean-value k-point and smooth cutoffs centred on 510 eV (HSE06 and HISS) and 540 eV (DD-r²SCAN and r²SCAN). Each charge's start came from a search of many sites, shapes and spins in r²SCAN and HSE06, on an earlier build. HSE06 relaxed those starts. To find two states that a downhill path joins, one charge's structure is then given the other charge and relaxed. Each method relaxed both states at those spins, and followed each along the line through the minima, with closed shells kept unpolarised. Lower electronic states were searched for at both minima's structures, and not at the other points. The points take a looser SCF tolerance than the default, which moved a test's energy by under 0.2 meV. Where the carrier leaves its orbital on the defect, the difference of the two curves is extended as a straight line. Levels have Kumagai and Oba's correction (Phys. Rev. B 89, 195205), and count from that method's own band edges. The ions beyond the cell are added, as a second vibration that a point charge displaces, to the relaxation energies, Huang–Rhys factors, light, barriers and cross-sections. Cross-sections follow Alkauskas, Yan and Van de Walle (Phys. Rev. B 90, 075202), on each method's anharmonic curves. All take HSE06's electron–phonon coupling with the bands within 26 meV of the edge, uncorrected for the cell's charge, and a point charge's Sommerfeld factor at HSE06's harmonic mean mass. That analysis is by our own code. There is no spin–orbit coupling, dispersion term, vibrational entropy or narrowing of the gap by vibrations.", "lab_check": {"result": "This kind missed most of the marks that were set before it was compared with measurements. Only its levels passed. The figures are HSE06's, mostly for Si, Ge and GaN, and no gate oxide or silicon nitride was checked.", "levels": "Passed in HSE06 and DD-r²SCAN, and missed in the other two. 55 of 57 were found, and missed by 0.13 eV on average (10% of the gap), and by up to 0.67. DD-r²SCAN's missed by 0.13, HISS's by 0.18 and r²SCAN's by 0.28. Differences within a host missed by 0.14 eV, which is 90% of their mean size, though those over 0.2 eV had the right sign in 93% of pairs. The only three in oxides (Ga₂O₃ and ZnO) were all about 0.4 eV too shallow (34 to 71% of their depth). HSE06's gaps of GaN and AlN are 8% too narrow, and the other hybrids' 5 to 16% too wide. Oxides' gaps may be further off.", "relaxation_energies": "Missed. 20 were too large by 0.17 eV on average (53% of the measured mean), as an offset and not a factor, and the other hybrids' were larger still. In GaN about 0.07 eV of that comes from how the measured ones are defined. Changes within a host were good to 28%, and those over 0.1 eV had the right sign in 96% of pairs. Ten phonon energies were 37% too low, largely as they leave out the ions beyond the cell.", "light": "Missed. All 16 energies were too low, by 0.45 eV on average (17%; DD-r²SCAN's missed by 12% and HISS's by 11%) and by up to 1.3 in ZnO, though changes over 0.2 eV within a host all had the right sign. Ten widths in GaN were within 11% on average, but their order was unreliable.", "cross_sections": "Missed badly. 30 of 44 got a value. The 16 that release under three times their relaxation energy were off by a median factor of 10, and by up to 10⁵. The other 14 were off by a median factor of about 6,000, and by up to 10¹⁰ or more, nearly all too low, as were all 7 at attractive centres.", "barriers": "Missed. The cross-sections' own had a value for only 11, which missed by 0.02 eV on average, or as much as their size. Of the 16 classical barriers on the curves, 8 were under 0.1 eV, and the rest were 0.12 to 2.3 eV. So a high barrier or a small cross-section here doesn't show that the real capture is slow."}, "known_error": "A random sample, of 69 levels of 25 defects, was repeated in HSE06 in a cell about twice as large, at one k-point. In gaps over 2 eV the levels moved by 0.3% of the gap on average, the relaxation energies by 1.5% of their mean and the barriers by 5% of theirs. In narrower gaps those were 1.3%, 7% and 27%, the last mostly in a few cases. Cross-sections typically moved under twofold, but at worst by over 10⁵ (in Ge). By the later, fuller set of those repeats, about one in nine distances between the minima, and one in seven Huang–Rhys factors, moved by 10% or more. Searching 26 crossings in all coordinates changed their barriers by about 20% of their mean, and lowered 5 by over 0.1 eV. In a small cell, VASP's HSE06 repeated 172 sums of the two relaxation energies to 0.3% of their mean in the wider gaps, and to 0.5% in the narrower. In one more it ended in another electronic state, and was 55% higher. A barrier that rests on an extended curve is rough. Searching 61 defects again, with three times the random moves, found a lower state at 7 of their 183 stable charges (4%).", "definitions": "Q is the mass-weighted distance along the straight line from the higher charge's minimum (x = 0) to the lower's (x = 1). A charge's relaxation energy is its energy at the other's structure above its own minimum. Its phonon energy is from the cell's curvature along Q about that minimum, and its Huang–Rhys factor counts the phonons in its relaxation. A barrier on the curves is the least classical energy at which the two states meet, with the carrier at its band's edge. Tunnelling or a crossing off the line can make a real activation energy far lower, and a repulsive centre's field adds to it. Marcus's is (released − λ)²/4λ, for the mean relaxation energy λ, where the two are within twofold. A capture is inverted if it releases more than the final charge's relaxation energy. Light's energies are vertical ones, between the level and that band's edge. They're given where they lie in the gap and both charges keep the carrier on the defect, and don't show that it glows. A width is at half height, for a Gaussian. It takes one vibration along the line for all those in the cell, and so is narrower than they would give wherever soft and stiff ones both take part. A cross-section is for direct capture by many phonons alone, into one final structure, and is the coefficient over √(3kT/m), with the density-of-states mass. It leaves out capture through excited or hydrogen-like states, other vibrations, Auger capture and light, so a real one can be far larger. The carrier is taken to be in its band, though many oxides trap holes by themselves. A host's atom between the sites, with an empty site beside it, has sometimes just swung aside by about 1 Å, with its bonds whole. A small v is a vacancy.", "notes_with_values_in_HSE06_unless_they_name_another_method": ["In this host HSE06 traps a hole with no defect, about 0.11 eV from its band's edge. So a defect binds one only by as much as its level is deeper than that.", "Some of these results are doubtful; see the notes after them."], "band_gap_eV": {"HSE06": 5.72, "DD-r²SCAN": 6.58, "HISS": 6.58, "r²SCAN": 4.59}, "level_above_valence_band_eV": {"HSE06": 0.66, "DD-r²SCAN": 1.13, "HISS": 1.16, "r²SCAN": 0.07}, "distance_between_the_minima_u½Å": {"HSE06": 2.97, "DD-r²SCAN": 3.0, "HISS": 3.13, "r²SCAN": 2.57}, "longest_move_of_an_atom_Å": {"HSE06": 0.28, "DD-r²SCAN": 0.2, "HISS": 0.16, "r²SCAN": 0.23}, "part_of_each_relaxation_energy_from_ions_beyond_the_cell_eV": 0.28, "states": [{"charge": 0, "net_spin_μB": 1, "structure_in_HSE06": "One O lies between the sites, with 1 O at 1.45 Å, 1 Al at 1.90 Å, 2 Hf at 2.23 to 2.85 Å and 1 Sr at 2.84 Å. One Al lies 0.48 Å from a 7-fold site of Hf, with 5 O at 1.79 to 1.97 Å. One Sr lies 0.38 Å from a 7-fold site of Hf, with 7 O at 2.29 to 2.84 Å. A 3-fold site of O is empty, 1.14 Å from the O, 2.41 Å from the Al and 1.71 Å from the Sr.", "relaxation_is_a_rough_one_from_an_extended_curve_in": "HSE06, DD-r²SCAN and r²SCAN", "relaxation_energy_eV": {"HSE06": 0.97, "DD-r²SCAN": 1.18, "HISS": 1.31, "r²SCAN": 0.82}, "phonon_energy_meV": {"HSE06": 30, "DD-r²SCAN": 30, "HISS": 30, "r²SCAN": 22}, "Huang_Rhys_factor": {"HSE06": 27.0, "DD-r²SCAN": 33.0, "HISS": 37.0, "r²SCAN": 28.0}}, {"charge": -1, "net_spin_μB": 0, "structure_in_HSE06": "One O lies between the sites, with 1 O at 1.45 Å, 1 Al at 1.90 Å, 2 Hf at 2.23 to 2.85 Å and 1 Sr at 2.83 Å. One Al lies 0.47 Å from a 7-fold site of Hf, with 5 O at 1.79 to 1.98 Å. One Sr lies 0.39 Å from a 7-fold site of Hf, with 7 O at 2.26 to 2.83 Å. A 3-fold site of O is empty, 1.14 Å from the O, 2.41 Å from the Al and 1.69 Å from the Sr.", "relaxation_energy_eV": {"HSE06": 1.41, "DD-r²SCAN": 1.39, "HISS": 1.42, "r²SCAN": 1.08}, "phonon_energy_meV": {"HSE06": 32, "DD-r²SCAN": 33, "HISS": 33, "r²SCAN": 31}, "Huang_Rhys_factor": {"HSE06": 39.0, "DD-r²SCAN": 37.0, "HISS": 38.0, "r²SCAN": 29.0}}], "electron_capture": {"reaction": "Al_Hf–Sr_Hf(0) + e⁻ → Al_Hf–Sr_Hf(-1)", "centre": "neutral", "energy_released_eV": {"HSE06": 5.06, "DD-r²SCAN": 5.45, "HISS": 5.42, "r²SCAN": 4.51}, "barrier_rests_on_an_extended_curve_in": "HSE06", "barrier_on_the_curves_eV": {"DD-r²SCAN": "over 2.5", "HISS": "over 2.5"}, "Marcus's_barrier_eV": {"HSE06": "over 2.5", "DD-r²SCAN": "over 2.5", "HISS": "over 2.5", "r²SCAN": "over 2.5"}, "emitted_light_eV": {"HSE06": 3.65, "DD-r²SCAN": 4.06, "HISS": 4.0, "r²SCAN": 3.43}, "its_width_at_0_K_eV": {"HSE06": 0.6, "DD-r²SCAN": 0.58, "HISS": 0.56, "r²SCAN": 0.59}, "doubts_on_the_cross_section": "In HSE06 the capture releases over three times its relaxation energy, where one vibration gives far too little, and other routes usually take over.", "direct_multiphonon_cross_section_at_300_K_cm²": {"HSE06": "under 1e-24", "DD-r²SCAN": "under 1e-24", "HISS": "under 1e-24", "r²SCAN": "under 1e-24"}, "in_HSE06": {"coupling_eV_per_u½Å": 0.0091, "coupling_taken_at": "Al_Hf–Sr_Hf(0)", "Sommerfeld_factor_at_300_K": 1.0}}, "hole_capture": {"reaction": "Al_Hf–Sr_Hf(-1) + h⁺ → Al_Hf–Sr_Hf(0)", "centre": "attractive", "energy_released_eV": {"HSE06": 0.66, "DD-r²SCAN": 1.13, "HISS": 1.16, "r²SCAN": 0.07}, "barrier_rests_on_an_extended_curve_in": "HSE06, DD-r²SCAN, HISS and r²SCAN", "barrier_on_the_curves_eV": {"HSE06": 0.04, "DD-r²SCAN": 0.0, "HISS": 0.01}, "Marcus's_barrier_eV": {"HSE06": 0.06, "DD-r²SCAN": 0.01, "HISS": 0.01, "r²SCAN": 0.2}, "absorbed_light_that_frees_the_carrier_eV": {"HSE06": 2.07, "DD-r²SCAN": 2.52, "HISS": 2.58, "r²SCAN": 1.15}, "doubts_on_the_cross_section": "A value over 1.4e-14 cm² passes what s-wave scattering allows at 300 K, so it only shows that the capture is very fast.", "direct_multiphonon_cross_section_at_300_K_cm²": {"HSE06": 4.3e-13, "DD-r²SCAN": 1.2e-12, "HISS": 9.2e-13, "r²SCAN": 1.2e-15}, "its_range_among_the_hybrids_in_decades": 0.4, "in_HSE06": {"coupling_eV_per_u½Å": 0.05, "coupling_taken_at": "Al_Hf–Sr_Hf(0)", "Sommerfeld_factor_at_300_K": 15.0, "coefficient_at_300_K_cm³_per_s": 2.8e-06, "cross_section_cm²": {"150 K": 7.6e-13, "450 K": 3.1e-13}, "its_activation_energy_near_300_K_eV": -0.02}}, "agreement_between_methods": {"the_level_lies": {"in the gap's lower half": "HSE06, DD-r²SCAN, HISS and r²SCAN"}, "the_lower_barrier_on_the_curves_is": {"the hole's": "HSE06, DD-r²SCAN, HISS and r²SCAN"}, "the_electron's_capture_is": {"inverted": "HSE06, DD-r²SCAN, HISS and r²SCAN"}, "the_hole's_capture_is": {"not inverted": "HSE06, DD-r²SCAN, HISS and r²SCAN"}, "range_of_λ_among_the_hybrids_as_percent_of_its_mean": 14}, "atoms_in_HSE06": {"orbital_that_takes_the_carrier": "By Löwdin's projections at x = 0.5 and one k-point, which can make like atoms differ, it has 55% on O8 (mostly p) and 20% on O13 (mostly p), and 7% on the half of the atoms that is furthest from the defect.", "bonds_and_near_distances_that_change_most_Å_from_0_to_-1": ["O8–O13 2.36 → 2.72", "Hf2–O8 2.219 → 2.047", "O8–Hf3 2.061 → 1.947", "O14–Hf3 2.166 → 2.269", "O13–Hf5 2.201 → 2.111", "Hf4–O12 2.232 → 2.147", "O8–Sr1 2.342 → 2.259"], "columns": "atom | place at x = 0, in Å from the defect's middle | move to x = 1, in Å | moments at x = 0 and 1, in μB | Bader charges likewise", "nearest_atoms": ["O1 | -0.86 -0.04 -0.48 | 0.00 0.00 -0.01 | 0.00 0.00 | -0.82 -0.82", "Al1 | -0.92 -1.56 0.66 | -0.01 0.01 0.01 | 0.00 0.00 | 2.58 2.58", "Sr1 | 1.61 1.22 0.09 | -0.01 -0.02 -0.01 | 0.03 0.00 | 1.63 1.62", "O2 | -2.10 0.02 -1.24 | 0.00 0.00 0.00 | 0.00 0.00 | -0.77 -0.77", "O3 | 0.74 -2.22 0.68 | -0.01 0.01 0.00 | 0.00 0.00 | -1.49 -1.49", "O5 | -0.25 -0.48 2.10 | 0.00 0.01 0.01 | 0.00 0.00 | -1.47 -1.47", "O6 | -1.66 -2.52 -0.89 | -0.01 0.00 0.00 | 0.00 0.00 | -1.48 -1.48", "Hf1 | -0.58 1.10 -2.38 | 0.00 0.01 0.01 | 0.00 0.00 | 2.72 2.72", "O7 | 2.68 -0.18 1.55 | 0.00 0.00 0.01 | 0.00 0.00 | -1.40 -1.40", "O8 | 0.77 3.35 0.57 | -0.09 -0.20 0.18 | 0.65 0.00 | -0.93 -1.35", "O9 | 1.07 2.09 -2.06 | 0.00 0.01 -0.01 | 0.00 0.00 | -1.35 -1.35", "O10 | 3.06 -0.22 -1.23 | 0.02 -0.01 -0.01 | 0.01 0.00 | -1.40 -1.40", "O11 | -2.69 0.02 1.48 | 0.01 -0.02 -0.01 | 0.00 0.00 | -1.41 -1.41", "O12 | 0.33 2.06 3.18 | -0.03 0.00 0.11 | 0.02 0.00 | -1.37 -1.37", "Hf2 | 1.48 3.68 2.65 | -0.04 -0.06 -0.06 | 0.01 0.00 | 2.76 2.76", "Hf3 | -1.15 4.09 0.44 | 0.14 -0.02 0.01 | -0.01 0.00 | 2.74 2.74", "O13 | 0.20 5.49 -0.24 | -0.06 0.13 -0.03 | 0.23 0.00 | -1.23 -1.36", "Hf4 | 1.03 1.43 5.20 | -0.01 0.01 0.01 | 0.00 0.00 | 2.77 2.77", "O14 | -2.15 5.10 -1.19 | -0.01 0.00 -0.02 | 0.00 0.00 | -1.41 -1.42", "Hf5 | -0.56 6.19 -2.19 | 0.00 0.01 0.01 | 0.01 0.00 | 2.77 2.76"]}, "curves_in_HSE06": {"columns": "x | Q in u½Å | the cell's energy in eV above its own minimum, of Al_Hf–Sr_Hf(0) | of Al_Hf–Sr_Hf(-1). Brackets mark a point that the curve leaves out, as one charge's electrons are changing their state there or before it, and a dash one that wasn't obtained.", "points": ["-1.56 | -4.62 | 2.619 | (7.682)", "-1.16 | -3.46 | 1.414 | 5.493", "-0.78 | -2.32 | 0.612 | 3.671", "-0.40 | -1.19 | 0.156 | 2.246", "0.00 | 0.00 | 0.000 | 1.129", "0.25 | 0.74 | 0.056 | 0.630", "0.50 | 1.49 | 0.211 | 0.277", "0.75 | 2.23 | 0.419 | 0.069", "1.00 | 2.97 | (0.523) | 0.000", "1.36 | 4.03 | (0.659) | 0.136", "1.75 | 5.21 | (1.092) | 0.593", "2.16 | 6.42 | (1.861) | 1.393", "2.60 | 7.73 | (3.025) | 2.592"]}, "host_crystal": {"primitive_cell_Å": ["5.1136 0.0000 -0.0068", "0.0000 5.1816 0.0000", "-0.8647 0.0000 5.2237"], "supercell_matrix": [[-1, 2, -1], [1, 2, 1], [2, -1, -1]], "nearest_image_Å": 12.4, "means_over_directions_in_r²SCAN": {"optical_permittivity": 4.55, "static_permittivity": 17.6, "mean_longitudinal_optical_phonon_meV": 83}, "masses_of_one_band_and_valley_in_HSE06": {"electron": {"density_of_states": 1.6, "harmonic_mean": 1.3}, "hole": {"density_of_states": 3.1, "harmonic_mean": 2.7}}}, "notes_on_the_results": {"notes_with_values_in_HSE06_unless_they_name_another_method": ["In HISS the carrier changes its orbital on the defect between the minima. The curves keep to one orbital, so barriers beyond that change are less sure."]}, "run_times": ["HSE06 relaxation and search for lower electronic states in our DFT code, 3 runs (144 atoms): 35 to 42 s each on one H100.", "HSE06 in our DFT code: both charges' relaxations, the points of both curves, and the searches for lower electronic states (144 atoms): 268 s on one H100.", "HSE06 relaxation of the perfect supercell, and band edges in the primitive cell, in our DFT code (144 atoms): 19 s on one H200.", "HSE06 electron–phonon couplings with the band edges in our DFT code (144 atoms): 128 s on one H100.", "DD-r²SCAN in our DFT code: both charges' relaxations, the points of both curves, and the searches for lower electronic states (144 atoms): 378 s on one H100.", "DD-r²SCAN relaxation of the perfect supercell, and band edges in the primitive cell, in our DFT code (144 atoms): 17 s on one H200.", "HISS in our DFT code: both charges' relaxations, the points of both curves, and the searches for lower electronic states (144 atoms): 375 s on one H100.", "HISS relaxation of the perfect supercell, and band edges in the primitive cell, in our DFT code (144 atoms): 49 s on one H200.", "r²SCAN in our DFT code: both charges' relaxations, the points of both curves, and the searches for lower electronic states (144 atoms): 1,342 s on 32 vCPUs (Intel Xeon 6975P-C).", "r²SCAN relaxation of the perfect supercell, and band edges in the primitive cell, in our DFT code (144 atoms): 20 s on 32 vCPUs (AMD EPYC)."]}